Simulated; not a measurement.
{"formula": "GeP3", "space_group": "Pmm2", "property": "plasma frequency and Fermi velocity", "method": {"name": "r²SCAN", "program": "The DFT code and BoltzTraP2 26.3.1", "known_error": "In our tests on 28 metals, its plasma frequencies missed the measured ones by 13% in the median and were mostly too high, most of all in the magnets Fe and FeSn, at 1.7 and 2.6 times the measured."}, "notes": ["BoltzTraP2 interpolated the bands from 1197 irreducible k-points. The sums over the Fermi surface are at 300 K, without spin–orbit coupling. The plasma frequency is Drude's, unscreened. All electrons are taken to have one mean free path λ, which isn't calculated. Correlations that make electrons heavier are left out."], "caution": "The crystal's structure or ground state is in some doubt; see the notes after the results.", "structure": {"cell": {"a": 3.574, "b": 4.899, "c": 3.927}, "sites": [["Ge", "1a", 0, 0, 0], ["P", "1b", 0, 0.5, 0.1419], ["P", "1c", 0.5, 0, 0.5965], ["P", "1d", 0.5, 0.5, 0.5046]], "relaxed_in": "r²SCAN", "starting_structure": "a calculated one from the Alexandria database"}, "values": {"plasma_frequency_eV": 6.55, "rms_fermi_velocity_1e5_m_per_s": 9.76, "resistivity_times_mean_free_path_1e-16_ohm_m2": 12.9, "lowest_plasma_frequency_eV": 3.21, "highest_plasma_frequency_eV": 10.15, "resistivity_times_mean_free_path_along_best_axis_1e-16_ohm_m2": 6.4, "resistivity_times_mean_free_path_along_worst_axis_1e-16_ohm_m2": 32.7}, "ground_state": {"method": "r²SCAN", "program": "dft", "energy_above_hull_meV_per_atom": 132, "magnetic_order": "none"}, "notes_on_the_results": {"notes": ["The plasma frequency is 10.15 eV along b, 3.92 along a and 3.21 along c, with a root mean square of 6.55. On their own k-mesh, these sums have 0.30 states per eV and atom at the Fermi level.", "The resistivity times λ is 6.40 × 10⁻¹⁶ Ω m² along b, 22.0 along a and 32.7 along c, with a harmonic mean of 12.9.", "The remaining notes are on the crystal's structure and ground state.", "Another structure of this formula, a measured one (COD 1527464) in space group R-3m, lies 90 meV per atom below the crystal."]}, "run_times": {"this_property": ["r²SCAN single point with band energies, 4 runs (4 atoms, 600 k-points): from 11 s (bands at 192 k-points) to 20 s (bands at 320 k-points) on 4 vCPUs (Intel Xeon), summing to 63 s.", "r²SCAN single point with band energies (4 atoms, 600 k-points, bands at 1,197 k-points): 10 s on 16 vCPUs (Intel Xeon).", "BoltzTraP2, band interpolation and Boltzmann transport, 3 runs (4 atoms, 2 bands): from 10 s (192 irreducible k-points) to 14 s (1,197 irreducible k-points) on 4 vCPUs (Intel Xeon), summing to 35 s.", "Together these used 9.2 vCPU-minutes."]}}